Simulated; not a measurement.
{"material": "amorphous SiO₂/largely crystalline HfO₂ with an oxide layer of 50% B and 50% Mo", "family": "dipole layers between amorphous silica and largely crystalline hafnia", "design": {"dopant": "Mo", "codopant": "B", "share": 50}, "added_cations_1e14_per_cm2": {"B": 3.63, "Mo": 3.63}, "method": "Learned potentials made this structure. NEP89 quenched the two films, and PET-MAD relaxed them, and then, with every mass set to 25 u, melted the middle of the stack at 5000 K, held it at 3200 K for 4.5 ps, cooled it to 1400 K in 9 ps and then to 100 K, and relaxed it. r²SCAN at 500 eV (PAW, Γ point, dipole correction) then relaxed it for up to 12 steps, towards 0.12 eV/Å. Atoms tagged 0 stayed where the potentials put them, and those tagged 2 moved as one body. The undoped stacks' and crystalline oxides' values were calculated beforehand in the DFT code, with the same PAW files. A threshold shift is the vacuum step of a blank, which is the same stack with a layer of HfO₂, less this stack's.", "check_against_measurements": "This method missed its check: for six elements, differences between mean shifts were 0.32 V off, where 0.25 was allowed and predicting no change gives 0.44. That supports a large change's direction, and not its size. The other quantities are unchecked. No measured shift was compared for B. No measured shift was compared for Mo.", "limits": "There is no silicon channel, gate metal or fixed charge, and the layer was put at the interface by hand. The potentials have no explicit long-range electrostatics. PET-MAD's energies favour large dipoles more than r²SCAN's do, so it probably exaggerates differences between layers. The slab's free faces can set its gap. The melt's height is fixed by an assumed volume for each oxide, which the added thickness mostly repeats.", "note": "This is one small glass. Its step scatters from glass to glass by 0.6 to 1.2 V, depending on the layer, so only the mean of many is a prediction. A state's shares are as the DFT code divides it among the atoms, and another division would give other shares.", "zero_of_the_shifts": "The blank only adds HfO₂ to HfO₂, which should shift nothing, yet its vacuum step lies 0.26 ± 0.05 V from that of the stack with no layer, for an unknown cause. So the zero of these shifts is unsure by about that much, and those from the blank were mostly more negative than the measured ones. This layer's mean shift is negative from the blank and positive from the stack with no layer, so the calculation doesn't show which way it moves a threshold.", "threshold_shift_of_all_cells_V": {"mean": -0.224, "standard_error": 0.072, "cells": 122, "mean_from_the_stack_with_no_layer": 0.048}, "r2SCAN": {"vacuum_step_hafnia_less_silica_eV": -1.588, "slab_gap_eV": 1.687, "highest_filled_state_shares": {"Si": 0.0, "O": 0.93, "Hf": 0.04, "Mo": 0.0, "B": 0.03}, "lowest_empty_state_shares": {"Si": 0.0, "O": 0.38, "Hf": 0.05, "Mo": 0.57, "B": 0.0}, "threshold_shift_V": -0.495, "largest_force_left_eV_per_angstrom": 0.049, "dopants": {"B": {"effective_coordination_number": 2.98, "oxygen_bond_angstrom": 1.365, "share_of_its_oxygens_on_Si": 0.18, "share_of_its_oxygens_on_Hf": 0.45}, "Mo": {"effective_coordination_number": 4.17, "oxygen_bond_angstrom": 1.814, "share_of_its_oxygens_on_Si": 0.15, "share_of_its_oxygens_on_Hf": 0.55}}, "Si_O_Si_bridges": 45, "oxygens_on_one_Si": 6, "O_O_bonds": 0}, "structure_from_the_learned_potentials": {"cell_angstrom": [10.5, 10.5, 30.0], "elements": "Si Si Si O O Si O Si O O O O O Si O Si O Si O O O Si O O Si O O O O O Si Si Si O Si Si O Si O O O O Si O Si O O O O O Si Si O O O Si Si O O O Si O O Si O O O O O O O O Hf O O O Hf O O O O O O O O O O O Hf Hf O O O O Hf O Hf Hf Hf Hf Hf O O O O Hf O Hf O Hf Hf O O O O Hf O O Hf O Hf Hf Hf O O Hf Hf O Hf Hf O O O O Hf O O O O O O O O O O O Mo O O O O O O Mo O O O O O O Mo B B B O O B O Mo O", "tags": "10000010011110101010001000001111110011000001101000111111111011110110100012221221221222211111122111212121121212221121112221122111221221211122122111111111111111111111111111", "positions_angstrom": [[4.137, 6.296, 11.971], [4.351, 6.326, 8.98], [2.448, 8.462, 8.131], [2.838, 4.144, 6.291], [7.627, 9.33, 5.434], [5.653, 1.527, 7.881], [5.324, 0.57, 9.107], [7.677, 0.293, 6.128], [6.146, 0.677, 6.561], [0.087, 4.175, 12.773], [7.752, 7.698, 12.581], [3.731, 6.267, 10.43], [3.525, 7.649, 12.598], [7.079, 5.138, 6.234], [9.827, 10.478, 12.117], [1.261, 4.443, 6.541], [1.547, 3.281, 10.414], [0.442, 7.311, 6.482], [4.413, 9.455, 10.966], [1.574, 8.473, 6.748], [0.241, 3.421, 5.74], [9.214, 2.897, 6.056], [8.126, 5.007, 12.246], [8.537, 1.519, 5.397], [8.112, 7.9, 6.064], [5.745, 7.101, 8.822], [7.882, 7.853, 7.684], [10.353, 6.924, 7.933], [9.588, 3.839, 10.344], [0.885, 0.566, 10.181], [0.188, 7.449, 9.474], [9.962, 10.331, 10.508], [7.356, 6.353, 11.769], [0.456, 5.99, 10.228], [7.291, 6.694, 8.674], [4.309, 4.074, 6.97], [5.53, 8.876, 13.395], [7.126, 8.908, 13.501], [3.362, 9.729, 8.479], [4.557, 2.524, 7.282], [8.149, 4.062, 5.672], [8.451, 0.153, 7.546], [8.473, 1.536, 8.414], [9.784, 8.726, 10.079], [4.014, 10.473, 9.778], [7.405, 5.312, 7.825], [1.572, 8.265, 9.462], [3.285, 7.091, 8.046], [7.002, 2.208, 8.484], [9.685, 7.836, 5.629], [4.195, 9.121, 12.548], [9.195, 3.822, 11.946], [7.826, 6.554, 10.194], [1.07, 6.613, 13.8], [8.643, 2.367, 12.402], [8.786, 0.849, 13.015], [2.297, 0.848, 13.819], [8.914, 0.891, 9.841], [3.376, 10.317, 13.204], [4.376, 4.826, 8.404], [1.802, 1.724, 10.886], [5.753, 6.115, 12.01], [1.692, 1.657, 12.518], [0.521, 4.385, 9.73], [0.984, 4.418, 8.161], [3.265, 1.271, 10.384], [4.847, 10.07, 19.145], [9.368, 2.627, 7.654], [7.468, 10.4, 12.955], [7.318, 6.586, 5.499], [1.026, 5.926, 5.903], [5.529, 4.662, 6.044], [0.985, 9.817, 20.403], [3.749, 6.38, 22.78], [6.236, 1.133, 24.54], [3.749, 9.879, 22.782], [6.589, 2.889, 20.476], [6.279, 6.38, 22.583], [1.032, 6.376, 22.604], [5.06, 2.784, 19.089], [6.235, 4.631, 24.537], [3.437, 1.126, 24.6], [7.594, 0.893, 20.19], [8.676, 8.127, 24.603], [0.991, 4.626, 24.56], [6.236, 8.136, 24.533], [9.006, 2.873, 22.788], [6.722, 6.864, 16.305], [6.361, 9.863, 20.541], [3.627, 8.276, 19.241], [5.095, 8.011, 20.79], [10.394, 4.62, 20.935], [5.123, 4.654, 20.895], [6.278, 9.886, 22.579], [2.288, 6.377, 24.183], [8.029, 8.52, 17.366], [1.287, 6.399, 20.519], [9.121, 4.67, 19.19], [10.123, 1.124, 23.083], [9.134, 1.336, 18.844], [7.529, 9.878, 24.168], [2.312, 8.242, 20.8], [1.033, 9.878, 22.602], [3.724, 4.47, 17.156], [7.86, 3.003, 18.938], [2.288, 2.875, 24.183], [7.6, 8.332, 20.316], [10.12, 4.624, 23.086], [2.52, 0.978, 20.341], [7.529, 6.377, 24.17], [2.288, 9.877, 24.184], [9.005, 9.875, 22.786], [10.321, 8.12, 20.921], [2.57, 2.897, 18.838], [6.28, 2.876, 22.58], [1.2, 2.886, 20.496], [7.574, 8.685, 15.034], [7.952, 6.313, 18.991], [7.528, 2.874, 24.169], [3.436, 8.127, 24.599], [4.867, 4.629, 23.064], [3.78, 4.597, 19.252], [6.535, 6.297, 20.391], [1.033, 2.871, 22.601], [3.751, 2.878, 22.784], [9.138, 7.99, 18.953], [2.415, 2.895, 16.589], [4.443, 7.834, 17.426], [4.866, 8.131, 23.061], [4.868, 1.129, 23.063], [1.245, 0.976, 17.102], [0.992, 8.128, 24.56], [8.675, 4.624, 24.601], [10.37, 2.899, 19.039], [10.122, 8.127, 23.085], [7.651, 4.635, 20.81], [10.487, 1.146, 20.947], [5.156, 1.201, 20.968], [0.992, 1.128, 24.56], [8.678, 1.123, 24.602], [10.496, 6.426, 18.984], [9.006, 6.376, 22.791], [3.435, 4.628, 24.598], [8.858, 1.187, 16.914], [2.127, 9.441, 18.533], [9.161, 3.062, 15.468], [1.585, 5.056, 13.47], [9.902, 9.928, 19.101], [1.259, 10.373, 14.66], [9.154, 4.724, 17.182], [2.86, 1.878, 14.906], [3.794, 1.182, 17.459], [3.241, 5.088, 12.602], [5.326, 5.707, 16.642], [0.623, 3.549, 16.658], [5.978, 4.402, 15.838], [2.111, 4.405, 14.958], [2.373, 4.575, 20.744], [2.865, 8.681, 15.893], [0.116, 8.855, 16.767], [1.452, 9.834, 16.454], [9.794, 3.82, 16.449], [3.781, 7.751, 16.244], [9.043, 1.717, 15.67], [9.156, 0.895, 14.575], [4.101, 6.627, 15.486], [7.463, 8.063, 16.251], [2.865, 6.408, 19.124], [3.949, 1.283, 19.183], [5.506, 5.672, 18.6]]}, "structure_after_r2SCAN": {"cell_angstrom": [10.5, 10.5, 30.0], "elements": "Si Si Si O O Si O Si O O O O O Si O Si O Si O O O Si O O Si O O O O O Si Si Si O Si Si O Si O O O O Si O Si O O O O O Si Si O O O Si Si O O O Si O O Si O O O O O O O O Hf O O O Hf O O O O O O O O O O O Hf Hf O O O O Hf O Hf Hf Hf Hf Hf O O O O Hf O Hf O Hf Hf O O O O Hf O O Hf O Hf Hf Hf O O Hf Hf O Hf Hf O O O O Hf O O O O O O O O O O O Mo O O O O O O Mo O O O O O O Mo B B B O O B O Mo O", "tags": "10000010011110101010001000001111110011000001101000111111111011110110100012221221221222211111122111212121121212221121112221122111221221211122122111111111111111111111111111", "positions_angstrom": [[4.131, 6.297, 11.958], [4.351, 6.326, 8.98], [2.448, 8.462, 8.131], [2.838, 4.144, 6.291], [7.627, 9.33, 5.434], [5.653, 1.527, 7.881], [5.335, 0.564, 9.106], [7.677, 0.293, 6.128], [6.146, 0.677, 6.561], [0.082, 4.169, 12.684], [7.714, 7.728, 12.561], [3.72, 6.277, 10.422], [3.511, 7.649, 12.576], [7.079, 5.138, 6.234], [9.814, 10.494, 12.09], [1.261, 4.443, 6.541], [1.512, 3.274, 10.378], [0.442, 7.311, 6.482], [4.402, 9.459, 10.95], [1.574, 8.473, 6.748], [0.241, 3.421, 5.74], [9.214, 2.897, 6.056], [8.123, 5.035, 12.245], [8.537, 1.519, 5.397], [8.112, 7.9, 6.064], [5.745, 7.101, 8.822], [7.882, 7.853, 7.684], [10.353, 6.924, 7.933], [9.544, 3.862, 10.291], [0.874, 0.55, 10.132], [0.186, 7.448, 9.472], [9.952, 10.326, 10.486], [7.344, 6.372, 11.76], [0.45, 5.99, 10.226], [7.291, 6.694, 8.674], [4.309, 4.074, 6.97], [5.488, 8.919, 13.386], [7.086, 8.962, 13.44], [3.362, 9.729, 8.479], [4.557, 2.524, 7.282], [8.149, 4.062, 5.672], [8.451, 0.153, 7.546], [8.473, 1.536, 8.414], [9.776, 8.724, 10.063], [4.015, 10.48, 9.764], [7.405, 5.312, 7.825], [1.571, 8.259, 9.46], [3.285, 7.091, 8.046], [7.002, 2.208, 8.484], [9.685, 7.836, 5.629], [4.159, 9.13, 12.526], [9.166, 3.842, 11.897], [7.827, 6.564, 10.191], [1.062, 6.635, 13.662], [8.601, 2.389, 12.33], [8.734, 0.871, 12.934], [2.232, 0.858, 13.746], [8.904, 0.895, 9.838], [3.312, 10.311, 13.165], [4.376, 4.826, 8.404], [1.779, 1.72, 10.827], [5.745, 6.114, 12.003], [1.647, 1.666, 12.449], [0.496, 4.392, 9.712], [0.984, 4.418, 8.161], [3.252, 1.282, 10.344], [4.717, 10.112, 19.014], [9.368, 2.627, 7.654], [7.414, 10.428, 12.822], [7.318, 6.586, 5.499], [1.026, 5.926, 5.903], [5.529, 4.662, 6.044], [0.874, 9.871, 20.264], [3.623, 6.429, 22.634], [6.11, 1.183, 24.393], [3.623, 9.929, 22.636], [6.476, 2.952, 20.342], [6.152, 6.43, 22.436], [0.905, 6.425, 22.457], [4.967, 2.844, 18.941], [6.109, 4.68, 24.39], [3.31, 1.175, 24.454], [7.46, 0.937, 20.057], [8.55, 8.177, 24.456], [0.864, 4.676, 24.413], [6.11, 8.186, 24.386], [8.879, 2.922, 22.642], [6.602, 6.991, 16.193], [6.243, 9.902, 20.398], [3.513, 8.323, 19.098], [4.977, 8.059, 20.648], [10.283, 4.682, 20.789], [5.013, 4.704, 20.755], [6.152, 9.936, 22.432], [2.161, 6.426, 24.037], [7.838, 8.65, 17.329], [1.17, 6.449, 20.369], [9.014, 4.721, 19.049], [9.997, 1.174, 22.936], [9.03, 1.39, 18.744], [7.402, 9.927, 24.021], [2.197, 8.302, 20.655], [0.906, 9.927, 22.456], [3.683, 4.528, 17.028], [7.758, 3.055, 18.826], [2.161, 2.925, 24.036], [7.487, 8.38, 20.206], [9.994, 4.674, 22.939], [2.396, 1.017, 20.174], [7.402, 6.427, 24.023], [2.161, 9.926, 24.037], [8.879, 9.925, 22.64], [10.2, 8.16, 20.774], [2.498, 2.951, 18.721], [6.154, 2.925, 22.434], [1.099, 2.938, 20.355], [7.542, 8.804, 14.977], [7.858, 6.372, 18.862], [7.402, 2.923, 24.022], [3.31, 8.176, 24.453], [4.741, 4.679, 22.917], [3.684, 4.666, 19.123], [6.438, 6.364, 20.257], [0.907, 2.92, 22.454], [3.625, 2.928, 22.638], [9.03, 8.047, 18.83], [2.359, 2.936, 16.485], [4.296, 7.876, 17.278], [4.74, 8.18, 22.915], [4.742, 1.179, 22.916], [1.158, 1.032, 16.969], [0.866, 8.178, 24.414], [8.548, 4.673, 24.454], [10.274, 2.95, 18.913], [9.995, 8.177, 22.939], [7.535, 4.695, 20.675], [10.361, 1.2, 20.801], [5.022, 1.255, 20.814], [0.866, 1.178, 24.414], [8.552, 1.173, 24.455], [10.396, 6.484, 18.828], [8.88, 6.426, 22.644], [3.308, 4.678, 24.452], [8.785, 1.307, 16.818], [1.999, 9.464, 18.37], [9.259, 3.102, 15.313], [1.562, 5.066, 13.383], [9.799, 9.979, 18.98], [1.158, 10.418, 14.56], [9.044, 4.743, 17.042], [2.791, 1.901, 14.82], [3.735, 1.233, 17.331], [3.242, 5.071, 12.564], [5.243, 5.772, 16.516], [0.602, 3.672, 16.642], [5.969, 4.497, 15.731], [2.044, 4.427, 14.891], [2.264, 4.627, 20.608], [2.691, 8.674, 15.749], [-0.048, 8.92, 16.645], [1.32, 9.864, 16.357], [9.784, 3.881, 16.344], [3.64, 7.777, 16.093], [9.016, 1.781, 15.56], [9.054, 0.914, 14.501], [4.018, 6.668, 15.335], [7.34, 8.18, 16.178], [2.747, 6.457, 18.99], [3.863, 1.344, 19.055], [5.408, 5.766, 18.476]]}, "run_times": ["melt and quench of 2 cells with the learned potential PET-MAD, 64 runs (170 atoms): 2,168 to 5,358 s each on 4 vCPUs (AMD EPYC, Intel Xeon).", "r²SCAN relaxation, 128 runs (170 atoms): 112 to 1,341 s each on 16 vCPUs (AMD EPYC, Intel Xeon).", "HSE06 single point, 4 runs (170 atoms): 652 to 922 s each on 16 vCPUs (AMD EPYC, Intel Xeon)."]}